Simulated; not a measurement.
{"formula": "Ca2Zn5Ga", "space_group": "Cmcm", "property": "electric field gradients and quadrupole couplings", "method": {"name": "r²SCAN", "program": "dft", "known_error": "In our tests on 74 crystals, 83 quadrupole couplings of various elements lay typically 10% from the measured ones, and within 25% four times in five, though small ones can be far off."}, "notes": ["The gradients are for atoms at rest. Vzz is the tensor's principal value of largest size. A coupling is the size of eQVzz/h, for the isotope's tabulated quadrupole moment Q (Stone, IAEA, INDC(NDS)-0833, 2021). A site's number counts its element's sites in the structure's order."], "caution": "Some of these results are doubtful; see the notes after them.", "values": {"sites": {"Ca1": {"Vzz_1e21_V_per_m2": -1.89, "asymmetry": 0.24, "isotope": "43Ca", "quadrupole_coupling_size_MHz": 1.87, "highest_NQR_line_MHz": 0.398}, "Ca2": {"Vzz_1e21_V_per_m2": -0.79, "asymmetry": 0.36, "isotope": "43Ca", "quadrupole_coupling_size_MHz": 0.781, "highest_NQR_line_MHz": 0.165}, "Zn1": {"Vzz_1e21_V_per_m2": 2.92, "asymmetry": 0.08, "isotope": "67Zn", "quadrupole_coupling_size_MHz": 8.6, "highest_NQR_line_MHz": 2.58}, "Zn2": {"Vzz_1e21_V_per_m2": 3.32, "asymmetry": 0.42, "isotope": "67Zn", "quadrupole_coupling_size_MHz": 9.79, "highest_NQR_line_MHz": 2.84}, "Zn3": {"Vzz_1e21_V_per_m2": 3.75, "asymmetry": 0.18, "isotope": "67Zn", "quadrupole_coupling_size_MHz": 11.1, "highest_NQR_line_MHz": 3.3}, "Ga": {"Vzz_1e21_V_per_m2": 4.66, "asymmetry": 0.28, "Vzz_axis": "along a", "isotope": "69Ga", "quadrupole_coupling_size_MHz": 19.3, "highest_NQR_line_MHz": 9.77}}}, "structure": {"cell": {"a": 4.377, "b": 15.91, "c": 8.939}, "sites": [["Ca", "4a", 0, 0, 0], ["Ca", "4c", 0, 0.2011, 0.25], ["Zn", "4c", 0, 0.4, 0.25], ["Zn", "8f", 0, 0.1849, 0.6088], ["Zn", "8f", 0, 0.3478, 0.5192], ["Ga", "4c", 0, 0.5587, 0.25]], "relaxed_in": "r²SCAN", "starting_structure": "a calculated one from the Alexandria database"}, "ground_state": {"method": "r²SCAN", "program": "dft", "energy_above_hull_meV_per_atom": 34, "magnetic_order": "none"}, "notes_on_the_results": {"notes": ["By Löwdin's projections, Ga's p orbital along the axis of Vzz holds 0.97 electrons, and the two across it 1.08 each on average. These counts move charge from anions to cations, so they compare only between sites with like neighbours, and to about 0.03 electron. In our tests an imbalance of under 0.2 electron followed the gradient poorly.", "At Ca1, Ca2, Zn1, Zn2 and Zn3, a coarser mesh of k-points may change the gradient by up to a quarter, or by 0.04 × 10²¹ V/m² where it is small."]}, "run_times": {"this_property": ["r²SCAN single point with electric field gradients, 2 runs (16 atoms): 25 s (288 k-points) and 47 s (600 k-points) on 16 vCPUs (Intel Xeon).", "r²SCAN single point (16 atoms, 288 k-points): 28 s on 16 vCPUs (Intel Xeon).", "Together these used 27 vCPU-minutes."]}}